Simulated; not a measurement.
{"formula": "NaMg2AlF8", "space_group": "Cmmm", "property": "orbital make-up of the electronic states", "method": {"name": "r²SCAN, with Löwdin's projections of the states", "program": "our DFT code", "known_error": "In our tests on 61 crystals, our DFT code and VASP agreed within 0.05 eV on a centre and 1 point on a share nine times in ten, but another choice of orbitals often changes a share by 10 to 60% of itself, and typically moves a centre by 0.1 eV, or by 0.3 for an early metal's d and 0.7 for a metal's p."}, "notes": ["Our DFT code projects the states on free atoms' orbitals, made orthogonal by Löwdin's method, and our own script averages over energy, so counts and shares are approximate.", "A shell's centre is the mean energy of the middle 80% of its filled states, over all its element's atoms, and its marks are the means around their 10% and 90% points. Its count includes its share of the bonds, so a formally empty shell has one too.", "What a shell has below the lowest energy that is counted, as in the 2s bands of N, O and F, is left out, so its count can be short.", "Energies are from the valence-band top, and states are counted down to −12 eV. A shell may have gaps between its marks, so its centre is a mean and needn't be a level. Weight in a distant band can pull a mark far out, and the centre too.", "The shares of the highest filled and the lowest empty state are means over any states that are degenerate with them. Those within 0.3 eV can differ, since a flatter band nearby can outweigh that state.", "The remaining notes are on the crystal's structure and ground state.", "The gap of a halide in r²SCAN is typically 25 to 35% too narrow, by our tests."], "caution": "Some of these results are doubtful; see the notes after them.", "structure": {"cell": {"a": 6.438, "b": 6.59, "c": 6.225}, "sites": [["Na", "2a", 0, 0, 0], ["Mg", "4l", 0, 0.5, 0.2484], ["Al", "2d", 0, 0, 0.5], ["F", "4i", 0, 0.3181, 0], ["F", "4j", 0, 0.2859, 0.5], ["F", "8o", 0.1958, 0, 0.2953]], "relaxed_in": "r²SCAN", "starting_structure": "a calculated one from the Alexandria database"}, "values": {"filled_shells": {"Al 3p": {"electrons_per_atom": 0.5, "centre_eV": -3.46, "lower_mark_eV": -4.1, "upper_mark_eV": -2.2}, "F 2p": {"electrons_per_atom": 5.8, "centre_eV": -1.84, "lower_mark_eV": -3.8, "upper_mark_eV": -0.5}}, "shares_within_0.3_eV_of_the_valence_band_top_percent": {"F 2p": 99, "the rest": 1}, "shares_within_0.3_eV_of_the_conduction_band_bottom_percent": {"F 2p": 1, "Al 3p": 1, "the rest": 98}, "shares_of_the_highest_filled_state_percent": {"F 2p": 99, "the rest": 1}, "shares_of_the_lowest_empty_state_percent": {"the rest": 100}}, "ground_state": {"method": "r²SCAN", "program": "our DFT code", "energy_above_hull_meV_per_atom": 32, "magnetic_order": "none"}, "notes_on_the_results": {"notes": ["The rest of the states lies in shells that aren't named, such as most elements' outer s, or in no orbital, as between the atoms. At the conduction-band bottom it is so large that the named shells are a poor description. Most metals' empty p shells aren't projected on, so their neighbours' counts and shares take in part of that weight."]}, "run_times": {"this_property": ["Our DFT code, r²SCAN single point with density of states (12 atoms, 144 k-points, 1,296-point k-mesh for the density of states): 15 s on 16 vCPUs (Intel Xeon)."]}}